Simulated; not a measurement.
{"formula": "TbMnO3", "space_group": "Pnma", "property": "the optical frequencies, with the atoms that move in each", "method": {"name": "lattice dynamics at Γ, starting from the crystal as relaxed in rVV10", "program": "VASP 6.6.1", "run_in": "rVV10", "as_run": ["VASP calculated the vibrations at Γ from displacements in rVV10, for the relaxed crystal, in its magnetic order and averaged over that order's domains."], "in_general": "The harmonic frequencies at the zone centre of the primitive cell are calculated in the ground state's own method and magnetic order, for a metal or an insulator. They leave out the longitudinal shift, anharmonicity and the rest of the zone, so they can't show that a crystal is stable. Against 15 or more crystals' measurements, r²SCAN's and HSE06's highest frequency was typically 2 or 3% off, more if soft. Our DFT code gives the force constants, or VASP the forces on displaced atoms, from which our own scripts take them. The scripts impose the crystal's symmetry and the acoustic sum rule, and find the modes.", "caveats": ["Our PAW files hold the 4f electrons of Tb in the core, as those of a trivalent ion, so its 4f moments and levels are left out unless a method treats that shell by name."]}, "notes": ["VASP calculated the vibrations at Γ from displacements in rVV10, for the relaxed crystal, in its magnetic order and averaged over that order's domains."], "structure": {"cell": {"a": 5.941, "b": 7.413, "c": 5.315}, "sites": [["Tb", "4c", 0.0861, 0.25, 0.4814], ["Mn", "4a", 0, 0, 0], ["O", "4c", 0.4661, 0.25, 0.6095], ["O", "8d", 0.1723, 0.5523, 0.7014]], "relaxed_in": "rVV10", "starting_structure": "a measured one from the Crystallography Open Database"}, "values": {"lowest_optical_vibration_at_Γ_in_cm⁻¹": 74, "highest_vibration_at_Γ_without_the_longitudinal_shift_in_cm⁻¹": 613}, "notes_on_the_results": {"notes": ["Optical vibrations at Γ in cm⁻¹, each with the element that has the largest share of its kinetic energy: 74 (79% Tb), 87 (74% Tb), 107 (70% Tb), 109 (98% Tb), 110 (97% Tb), 136 (96% Tb), 136 (98% Tb), 156 (95% Tb), 159 (61% Mn), 161 (99% Tb), 163 (61% Mn), 177 (58% Mn), 178 (41% Mn), 184 (73% Mn), 194 (61% Mn), 201 (59% Mn), 237 (63% Mn), 239 (44% O), 250 (60% Mn), 271 (50% O), 273 (99% O), 275 (96% O), 293 (57% O), 300 (99% O), 304 (99% O), 306 (71% O), 309 (94% O), 311 (85% O), 314 (56% O), 318 (99% O), 320 (99% O), 337 (50% O), 338 (97% O), 359 (97% O), 362 (75% O), 370 (77% Mn), 371 (100% O), 379 (86% O), 423 (100% O), 438 (100% O), 442 (100% O), 448 (85% O), 451 (100% O), 479 (67% O), 482 (97% O), 490 (100% O), 493 (77% O), 494 (69% O), 497 (99% O), 502 (98% O), 524 (77% O), 535 (80% O), 544 (100% O), 548 (88% O), 558 (89% O), 578 (100% O), 613 (99% O). In a polar crystal these are the transverse frequencies.", "Each element's frequency in cm⁻¹, if one of its atoms moved in every primitive cell, all in step, with the other atoms held, as a root mean square over sites and directions: Tb 143, Mn 291 and O 412. The root mean square of all the frequencies at Γ, with the three acoustic ones as zero, is 350 cm⁻¹."]}, "run_times": {"this_calculation": ["VASP, rVV10 forces in one displaced cell for Γ phonons, 34 runs (40 atoms, 96 k-points, spin-polarised): 30 min to 2.2 h each on 16 vCPUs, summing to 33 h."]}}